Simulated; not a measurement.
{"formula": "Rb2PuI2Cl4", "space_group": "C2/m", "property": "refractive index and optical absorption", "method": {"name": "r²SCAN+rVV10 by independent particles, moved to HSE06's gap, without excitons, local fields, phonons or spin–orbit coupling", "program": "dft", "known_error": "We have no test on magnets, and in our tests on 54 other crystals with direct gaps over 1.2 eV, it missed the refractive index measured below the gap by 3% on average."}, "notes": ["Spin–orbit coupling, which is left out, splits a partly filled f shell, and may change the gap and this spectrum markedly.", "The onsets share the error of HSE06's gap. We have no test on such magnets, and in our tests on four magnetic dioxides of actinides HSE06 missed the measured gap by 0.3 eV on average.", "The remaining notes are on the crystal's structure and ground state.", "A partly filled 5f shell has several states in r²SCAN, and a calculation can end in one that is up to 0.1 eV per atom above the lowest, with another gap and another ranking of the magnetic orders. An order of the 5f electrons can distort a crystal far more here than it really does: in our tests it strained a cubic one by 3.5%.", "r²SCAN puts the filled 5f levels of plutonium too high and the empty ones too low, so the real gap may be much wider than r²SCAN's, as it was by 1.5 to 2 eV in our tests of three dioxides.", "r²SCAN+rVV10 can choose the wrong magnetic order, or give one to a crystal that really has none."], "caution": "Some of these results are doubtful; see the notes after them.", "structure": {"cell": {"a": 13.279, "b": 7.448, "c": 7.7, "beta": 123.29}, "sites": [["Rb", "4i", 0.2413, 0, 0.6933], ["Pu", "2a", 0, 0, 0], ["I", "4i", 0.2668, 0, 0.1953], ["Cl", "8j", 0.0373, 0.2405, 0.273]], "relaxed_in": "r²SCAN+rVV10", "starting_structure": "a calculated one from the Alexandria database"}, "values": {"refractive_index_at_long_wavelengths": 1.87, "electronic_permittivity": 3.5, "refractive_index_at_589_nm": 2.06, "refractive_index_at_589_nm_by_polarisation": {"along b": 1.94, "at 17° from c": 1.96, "at 51° from a": 2.26}, "birefringence_at_long_wavelengths": 0.153, "birefringence_at_589_nm": 0.316, "abbe_number": null, "onset_of_direct_absorption_at_1_per_μm_eV": 2.06, "onset_above_band_gap_eV": 0.04, "onset_of_direct_absorption_at_10_per_μm_eV": 2.94, "direct_absorption_at_589_nm_per_μm": 2.8, "efficiency_of_an_ideal_solar_cell_0.5_μm_thick_by_direct_absorption_percent": 19.2}, "ground_state": {"method": "r²SCAN+rVV10", "program": "dft", "energy_above_hull_meV_per_atom": 55, "magnetic_order": "antiferromagnetic"}, "notes_on_the_results": {"notes": ["Every transition is moved up by 1.07 eV, which makes the least direct gap 2.06 eV, as in HSE06. The band gap in HSE06 is 2.02 eV, and without phonons nothing is absorbed between the two.", "The transition across r²SCAN+rVV10's least direct gap is forbidden or nearly so: its Kane energy 2|p|²/m is under 0.01 eV. No transition at that point up to 3.0 eV higher has a mean Kane energy of 1 eV.", "Some polarisation reaches 1 per μm at 2.06 eV, and at 2.35 eV all of them do, a spread of 0.29 eV. The first polarisation lies at 53° from c and the last at 18° from a, 89° apart. In between, the strongest absorption falls back to 1.3 per μm, at 2.28 eV.", "Up to 9 eV, the mean ε₂, smoothed by 0.1 eV, has 6 peaks, of which the lowest in energy and the most prominent are 1.2 at 3.0 eV, 1.6 at 3.9 eV, 2.1 at 5.9 eV and 5.0 at 8.7 eV.", "Light of 589 nm lies above the direct gap, so the index there is the real part of a complex one, which we haven't tested and which can change fast with the wavelength. The mean index doesn't rise from 656 nm to 486, where it is 1.97 and 1.96, so it has no Abbe number.", "Sunlight (AM1.5G) offers 14.0 mA/cm² above the band gap of 2.02 eV, of which a film 500 nm thick on a mirror, with no reflection at its front, absorbs 12.1. With only the radiative loss of a perfect absorber with that gap, a film's efficiency would be 19.2%. That is as uncertain as the absorption near the edge.", "The shift exceeds the gap that it corrects, so the strength of the absorption near the edge is uncertain. Where that absorption is strong, the index is uncertain too, even at long wavelengths. In a magnet one shift for all transitions is crude, and those within an ion's own shell, which colour many such crystals, are missing. With Pu, spin–orbit coupling could lower the edge by anything from almost nothing to about 1.2 eV, and no value from this spectrum is corrected for that. If p, d or f levels of Pu and I form a band edge, spin–orbit coupling mixes them, which can brighten a weak or forbidden transition, though not one that parity forbids, and can shrink the spread between polarisations. r²SCAN+rVV10 misplaces the f levels of Pu, so the transitions from or to them are unreliable.", "The remaining notes are on the crystal's structure and ground state.", "The crystal's relaxation began in space group I4/mmm with 9 atoms in the primitive cell, and didn't keep that symmetry.", "The ground state's moments on plutonium are the spins alone, without the orbital moments that spin–orbit coupling brings. The real moments on plutonium, and their order, may be quite different, or they may vanish."]}, "run_times": {"this_property": ["HSE06 single point with band energies (18 atoms, 15 k-points, bands at 5 k-points, spin-polarised): 23 min on 16 vCPUs (Intel Xeon).", "HSE06 single point with band energies (18 atoms, 15 k-points, bands at 5 k-points, spin-polarised): 15 min on 32 vCPUs (Intel Xeon).", "PBEsol+U single point, 2 runs (18 atoms, 4 k-points, spin-polarised): 26 to 38 s each on 4 vCPUs (Intel Xeon).", "PBEsol+U search for the lowest filling of the orbitals (18 atoms, 4 k-points, spin-polarised, light settings): 2.0 min on 4 vCPUs (Intel Xeon).", "r²SCAN+rVV10 single point with independent-particle optics, 2 runs (18 atoms, 64 k-points, spin-polarised): 2.1 min (1 k-point for the optics, 55 empty bands) and 30 min (132 empty bands, k·p interpolation between the k-points) on 16 vCPUs (Intel Xeon).", "Together these used 23 vCPU-hours."]}}